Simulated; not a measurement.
{"material": "amorphous AlScO₃ on In₂AsP", "family": "amorphous insulators on silicon, germanium and other cubic channels", "design": {"channel": "In2AsP", "host": "Al", "guest": "Sc", "share": 0.5, "nitrogen": 0}, "what": "one cell of amorphous AlScO₃", "formula": "Al23Sc23O69", "method": "Quenched from the melt with the learned potential PET-MAD, which also gave the vibrations, and relaxed with its cell in r²SCAN (our DFT code). The gap with vibrations is from one snapshot, so its difference from the gap at rest is noisy. A gap is at Γ. It passes over one filled level for every 20 anions, and up to as many empty ones that are spread over fewer than ten atoms. Our DFT code is version 0.2.0, and VASP is version 6.6.1, in our patched build r10. PET-MAD gives forces in two ways, as the gradient of its energy and by a quicker direct prediction, which needn't agree with it. This cell was quenched with the gradient, and the glasses in the method's own check against measurements with the direct forces. The optical permittivity is from r²SCAN in VASP.", "check_against_measurements": {"summary": "This method failed its check, against internal photoemission from one group on 12 channels and photoemission from seven groups on silicon. Between channels, a change in the insulator's conduction edge over the channel's valence edge was 0.68 eV off (root mean square), where 0.5 was allowed and predicting no change gives 0.70. A change of insulator was 0.69 eV off for electrons, against 0.64, and 0.87 for holes, against 0.92. Without silica, both were about twice as far off as predicting no change. Against internal photoemission, the conduction edges of insulators other than silica lay 0.5 eV too low on silicon, on average, and 0.5 eV too high on germanium. Barriers for holes were 0.7 eV too high on average, and Al₂O₃'s and HfO₂'s on silicon 0.9 to 2.3 eV too high. Nine of the alloy channels weren't compared, SiGe among them. The channel's gap, which the barrier for electrons subtracts, is unchecked, as are the density, the permittivity and the bonds.", "properties": {}}, "caveats": ["By our own rule, a cell is partly crystallised if its cations' strongest Bragg peak is over half a perfect crystal's. Glassy ones have 0.15 to 0.4 of it, and some lie between.", "The hybrid's gaps of these glasses can miss those of real films by about 2 eV either way. Silica's is 9.9 eV against a measured 8.9 (Afanas'ev and Stesmans, 2000)."], "quench_ps": 13.8, "partly_crystallised": false, "density_g_cm3": 3.223, "optical_permittivity_zz": 3.38, "gap_ev": {"r2scan": 4.494, "hse06": 5.621, "dielectric_dependent_pbe0": 6.81, "dielectric_dependent_pbe0_with_vibrations": 6.609}, "cations": {"Al": {"anions_around": 4.261, "median_bond_angstrom": 1.772}, "Sc": {"anions_around": 5.609, "median_bond_angstrom": 2.095}}, "largest_force_left_ev_angstrom": 0.046, "structure_from_learned_potential": {"lattice_angstrom": [[11.246, 0.0, 0.0], [0.0, 11.246, 0.0], [0.0, 0.0, 11.246]], "sites_fractional": [["O", 0.7456, 0.3232, 0.4489], ["O", 0.1164, 0.3548, 0.93], ["O", 0.2482, 0.9226, 0.4821], ["O", 0.3785, 0.2348, 0.5737], ["Al", 0.5905, 0.0403, 0.4529], ["Al", 0.972, 0.7552, 0.7345], ["Al", 0.6297, 0.5163, 0.0454], ["Al", 0.3738, 0.0053, 0.2793], ["O", 0.9806, 0.7089, 0.5848], ["Sc", 0.9811, 0.6704, 0.0035], ["O", 0.8874, 0.2777, 0.9761], ["Sc", 0.6875, 0.0565, 0.1767], ["Sc", 0.6716, 0.1561, 0.725], ["O", 0.4894, 0.0488, 0.1842], ["Al", 0.0058, 0.2721, 0.8662], ["Sc", 0.3775, 0.0385, 0.8752], ["Al", 0.6952, 0.4438, 0.5344], ["O", 0.3472, 0.7437, 0.7671], ["O", 0.95, 0.5676, 0.393], ["Al", 0.0865, 0.1687, 0.6416], ["O", 0.5879, 0.144, 0.5682], ["Al", 0.8544, 0.6387, 0.5163], ["O", 0.3917, 0.2957, 0.1683], ["Al", 0.5173, 0.2775, 0.5254], ["O", 0.4705, 0.7124, 0.5313], ["O", 0.337, 0.4899, 0.6514], ["Al", 0.3838, 0.3833, 0.2965], ["Sc", 0.6765, 0.3146, 0.2794], ["O", 0.0944, 0.4803, 0.5969], ["O", 0.92, 0.3745, 0.7792], ["O", 0.9872, 0.8731, 0.9987], ["O", 0.9006, 0.895, 0.7518], ["O", 0.8431, 0.348, 0.2221], ["Al", 0.3248, 0.0829, 0.543], ["O", 0.899, 0.9537, 0.4721], ["O", 0.7825, 0.7246, 0.4055], ["O", 0.8962, 0.6692, 0.8384], ["O", 0.0015, 0.519, 0.1078], ["O", 0.6326, 0.2231, 0.1306], ["Sc", 0.1483, 0.2222, 0.3078], ["Sc", 0.0827, 0.9957, 0.4173], ["Sc", 0.5078, 0.4189, 0.7969], ["O", 0.1493, 0.7334, 0.0869], ["Sc", 0.2482, 0.3571, 0.5596], ["O", 0.253, 0.4553, 0.0988], ["O", 0.5161, 0.4255, 0.9967], ["O", 0.8505, 0.7036, 0.1375], ["O", 0.2471, 0.7024, 0.5655], ["Sc", 0.8507, 0.178, 0.4618], ["O", 0.9968, 0.1452, 0.3591], ["Sc", 0.1826, 0.9023, 0.1391], ["Al", 0.4818, 0.1841, 0.1074], ["Sc", 0.0491, 0.9653, 0.864], ["O", 0.6448, 0.8966, 0.4788], ["O", 0.8135, 0.1037, 0.6315], ["O", 0.6669, 0.5015, 0.2038], ["O", 0.8649, 0.0925, 0.1369], ["O", 0.7443, 0.5048, 0.9387], ["Sc", 0.2375, 0.8619, 0.6551], ["Al", 0.3852, 0.6414, 0.6468], ["O", 0.7628, 0.9074, 0.2567], ["Sc", 0.225, 0.7407, 0.9131], ["O", 0.4594, 0.8981, 0.9406], ["Al", 0.9123, 0.2414, 0.1302], ["O", 0.5793, 0.3844, 0.6201], ["O", 0.6317, 0.5521, 0.4425], ["O", 0.69, 0.9225, 0.0508], ["O", 0.1129, 0.8178, 0.7765], ["Sc", 0.7207, 0.6546, 0.7863], ["O", 0.8336, 0.4931, 0.5909], ["O", 0.3559, 0.6698, 0.0091], ["O", 0.5708, 0.73, 0.3065], ["Sc", 0.1068, 0.6156, 0.4777], ["Al", 0.7954, 0.3705, 0.8831], ["O", 0.5365, 0.5898, 0.775], ["O", 0.4199, 0.5329, 0.2667], ["Al", 0.1066, 0.408, 0.0745], ["O", 0.3431, 0.4012, 0.8657], ["O", 0.0289, 0.134, 0.8031], ["O", 0.2164, 0.9558, 0.9536], ["O", 0.4343, 0.0401, 0.4232], ["Al", 0.5641, 0.5748, 0.3033], ["Al", 0.7835, 0.8777, 0.4051], ["Sc", 0.3326, 0.7664, 0.4099], ["Al", 0.959, 0.4041, 0.6282], ["Al", 0.9078, 0.982, 0.6277], ["Al", 0.3694, 0.3652, 0.0172], ["O", 0.7253, 0.6897, 0.6126], ["O", 0.328, 0.8575, 0.2452], ["O", 0.5964, 0.668, 0.0417], ["Sc", 0.8772, 0.5369, 0.2343], ["Al", 0.6139, 0.9275, 0.9146], ["O", 0.0463, 0.9109, 0.2546], ["O", 0.5863, 0.0569, 0.8351], ["Sc", 0.6797, 0.769, 0.1595], ["O", 0.5105, 0.3292, 0.3764], ["O", 0.3258, 0.0182, 0.6929], ["O", 0.4027, 0.1911, 0.9725], ["O", 0.1853, 0.1553, 0.5009], ["O", 0.2157, 0.6552, 0.3374], ["Al", 0.6248, 0.7231, 0.4834], ["Sc", 0.1944, 0.4563, 0.7955], ["O", 0.0634, 0.0101, 0.6154], ["O", 0.1647, 0.292, 0.7043], ["O", 0.0664, 0.2779, 0.1554], ["Sc", 0.9079, 0.916, 0.1476], ["O", 0.1264, 0.6004, 0.8825], ["O", 0.2326, 0.0727, 0.2592], ["Sc", 0.2802, 0.6229, 0.1623], ["Sc", 0.4853, 0.7193, 0.9011], ["O", 0.6709, 0.3061, 0.8179], ["O", 0.6456, 0.798, 0.8373], ["O", 0.9739, 0.2612, 0.5682], ["O", 0.6913, 0.1152, 0.3532], ["O", 0.2491, 0.3624, 0.3731]]}, "structure_after_r2scan": {"lattice_angstrom": [[11.287, 0.081, 0.025], [0.081, 11.472, 0.019], [0.025, 0.019, 10.977]], "sites_fractional": [["O", 0.7375, 0.32, 0.4532], ["O", 0.113, 0.3602, 0.9306], ["O", 0.2374, 0.9035, 0.4722], ["O", 0.3854, 0.2461, 0.5853], ["Al", 0.5904, 0.041, 0.4579], ["Al", 0.9698, 0.76, 0.735], ["Al", 0.626, 0.5156, 0.0409], ["Al", 0.373, 0.0019, 0.286], ["O", 0.978, 0.7075, 0.5851], ["Sc", 0.9821, 0.6726, 0.0074], ["O", 0.8888, 0.2801, 0.9779], ["Sc", 0.6858, 0.0559, 0.1763], ["Sc", 0.6755, 0.1533, 0.7298], ["O", 0.489, 0.0489, 0.1907], ["Al", 0.0084, 0.2745, 0.8648], ["Sc", 0.3784, 0.0349, 0.8779], ["Al", 0.6969, 0.4457, 0.5347], ["O", 0.3488, 0.75, 0.7666], ["O", 0.9498, 0.5681, 0.3928], ["Al", 0.0873, 0.1718, 0.6394], ["O", 0.586, 0.1461, 0.573], ["Al", 0.8535, 0.6382, 0.516], ["O", 0.391, 0.2951, 0.1691], ["Al", 0.5241, 0.2823, 0.5285], ["O", 0.472, 0.7105, 0.5295], ["O", 0.3381, 0.4921, 0.6541], ["Al", 0.3826, 0.3859, 0.2965], ["Sc", 0.6728, 0.3144, 0.2766], ["O", 0.0959, 0.4809, 0.5989], ["O", 0.9186, 0.3726, 0.7764], ["O", 0.9862, 0.8732, 0.9952], ["O", 0.9015, 0.8993, 0.7504], ["O", 0.8426, 0.3438, 0.2291], ["Al", 0.3362, 0.1016, 0.5559], ["O", 0.9025, 0.9488, 0.4693], ["O", 0.7826, 0.7274, 0.4049], ["O", 0.8942, 0.6757, 0.8412], ["O", 0.0038, 0.5196, 0.1115], ["O", 0.6285, 0.2196, 0.1295], ["Sc", 0.1533, 0.219, 0.3123], ["Sc", 0.0862, 0.9921, 0.4137], ["Sc", 0.5007, 0.4231, 0.7941], ["O", 0.1487, 0.734, 0.0864], ["Sc", 0.25, 0.362, 0.5628], ["O", 0.2517, 0.4522, 0.1004], ["O", 0.5119, 0.4275, 0.9942], ["O", 0.8465, 0.6933, 0.1366], ["O", 0.2496, 0.6963, 0.5678], ["Sc", 0.8529, 0.1816, 0.4565], ["O", 0.0017, 0.1431, 0.358], ["Sc", 0.1878, 0.8994, 0.1385], ["Al", 0.4784, 0.1809, 0.11], ["Sc", 0.051, 0.9668, 0.8604], ["O", 0.6444, 0.8981, 0.48], ["O", 0.8162, 0.1066, 0.6265], ["O", 0.6636, 0.4943, 0.2002], ["O", 0.8638, 0.0967, 0.1388], ["O", 0.7391, 0.5018, 0.9297], ["Sc", 0.2418, 0.8603, 0.6498], ["Al", 0.3918, 0.6403, 0.6515], ["O", 0.7648, 0.9067, 0.2547], ["Sc", 0.2226, 0.7407, 0.9098], ["O", 0.4617, 0.8976, 0.9471], ["Al", 0.9143, 0.2414, 0.1345], ["O", 0.5793, 0.3919, 0.6212], ["O", 0.6372, 0.5524, 0.4388], ["O", 0.694, 0.9233, 0.0477], ["O", 0.1126, 0.8192, 0.7707], ["Sc", 0.7202, 0.6527, 0.7905], ["O", 0.8351, 0.4929, 0.5884], ["O", 0.3539, 0.6677, 0.0074], ["O", 0.5735, 0.7258, 0.3034], ["Sc", 0.1067, 0.618, 0.48], ["Al", 0.7939, 0.3674, 0.8808], ["O", 0.5264, 0.5938, 0.7707], ["O", 0.4191, 0.5327, 0.2675], ["Al", 0.1055, 0.4073, 0.0793], ["O", 0.3388, 0.3967, 0.8642], ["O", 0.0302, 0.1362, 0.8057], ["O", 0.2171, 0.9515, 0.9518], ["O", 0.4314, 0.0408, 0.4334], ["Al", 0.5637, 0.5738, 0.3], ["Al", 0.7839, 0.8773, 0.4071], ["Sc", 0.3315, 0.7583, 0.4069], ["Al", 0.9609, 0.4047, 0.624], ["Al", 0.9101, 0.9861, 0.6246], ["Al", 0.3682, 0.3637, 0.0174], ["O", 0.7236, 0.6853, 0.6135], ["O", 0.3332, 0.8578, 0.2448], ["O", 0.5979, 0.6655, 0.0398], ["Sc", 0.8741, 0.534, 0.2349], ["Al", 0.6137, 0.9248, 0.9118], ["O", 0.0487, 0.9129, 0.2503], ["O", 0.5843, 0.0525, 0.8335], ["Sc", 0.6832, 0.7693, 0.1565], ["O", 0.5089, 0.3307, 0.3765], ["O", 0.3262, 0.0179, 0.6928], ["O", 0.4005, 0.1862, 0.9724], ["O", 0.195, 0.1568, 0.5042], ["O", 0.2124, 0.6536, 0.334], ["Al", 0.6255, 0.7219, 0.4799], ["Sc", 0.1903, 0.46, 0.7963], ["O", 0.063, 0.0175, 0.6138], ["O", 0.1603, 0.2937, 0.7056], ["O", 0.0669, 0.2787, 0.1589], ["Sc", 0.9089, 0.9258, 0.1452], ["O", 0.1251, 0.6036, 0.8806], ["O", 0.2328, 0.0689, 0.2613], ["Sc", 0.2749, 0.617, 0.1597], ["Sc", 0.4834, 0.7235, 0.9019], ["O", 0.6711, 0.301, 0.819], ["O", 0.6431, 0.7966, 0.8346], ["O", 0.9769, 0.2651, 0.5612], ["O", 0.6911, 0.1132, 0.3556], ["O", 0.2489, 0.3628, 0.3747]]}, "run_times": ["r²SCAN and HSE06 on the channel's crystal in our DFT code (8 atoms): 118 s on 16 vCPUs (AMD EPYC).", "melt and quench of the insulator on the channel with PET-MAD, 10 runs (265 atoms): 601 to 2,097 s each on 16 vCPUs (AMD EPYC, Intel Xeon).", "r²SCAN relaxation of the stack in our DFT code, 10 runs (265 atoms): 243 to 558 s each on 16 vCPUs (AMD EPYC, Intel Xeon).", "melt, quench and vibrations of the glass with PET-MAD, on its energy's gradient, 6 runs (115 atoms): 4,262 to 4,514 s each on 4 vCPUs (AMD EPYC).", "r²SCAN relaxation of the glass in our DFT code, 6 runs (115 atoms): 136 to 219 s each on 16 vCPUs (AMD EPYC, Intel Xeon).", "levels of the glass in our DFT code, once with HSE06 and twice with dielectric-dependent PBE0, 6 runs (115 atoms): 196 to 731 s each on 16 vCPUs (AMD EPYC, Intel Xeon)."]}